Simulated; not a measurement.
{"formula": "Ba5Al5Ge", "space_group": "P-6m2", "property": "plasma frequency and Fermi velocity", "method": {"name": "r²SCAN", "program": "The DFT code and BoltzTraP2 26.3.1", "known_error": "In our tests on 28 metals, its plasma frequencies missed the measured ones by 13% in the median and were mostly too high, most of all in the magnets Fe and FeSn, at 1.7 and 2.6 times the measured."}, "notes": ["BoltzTraP2 interpolated the bands from 864 irreducible k-points. The sums over the Fermi surface are at 300 K, without spin–orbit coupling. The plasma frequency is Drude's, unscreened. All electrons are taken to have one mean free path λ, which isn't calculated. Correlations that make electrons heavier are left out."], "values": {"plasma_frequency_eV": 2.2, "rms_fermi_velocity_1e5_m_per_s": 4.69, "resistivity_times_mean_free_path_1e-16_ohm_m2": 52.8, "lowest_plasma_frequency_eV": 1.93, "highest_plasma_frequency_eV": 2.32, "resistivity_times_mean_free_path_along_best_axis_1e-16_ohm_m2": 49.0, "resistivity_times_mean_free_path_along_worst_axis_1e-16_ohm_m2": 62.5}, "structure": {"cell": {"a": 5.995, "c": 11.132}, "sites": [["Ba", "1a", 0, 0, 0], ["Ba", "2h", "1/3", "2/3", 0.3211], ["Ba", "2i", "2/3", "1/3", 0.1985], ["Al", "2g", 0, 0, 0.3234], ["Al", "3k", 0.8224, 0.1776, 0.5], ["Ge", "1c", "1/3", "2/3", 0]], "relaxed_in": "r²SCAN", "starting_structure": "a calculated one from the Alexandria database"}, "ground_state": {"method": "r²SCAN", "program": "dft", "energy_above_hull_meV_per_atom": 7, "magnetic_order": "none"}, "notes_on_the_results": {"notes": ["The plasma frequency is 2.32 eV in the ab plane and 1.93 along c, with a root mean square of 2.20. On their own k-mesh, these sums have 0.26 states per eV and atom at the Fermi level.", "The resistivity times λ is 49.0 × 10⁻¹⁶ Ω m² in the ab plane and 62.5 along c, with a harmonic mean of 52.8."]}, "run_times": {"this_property": ["r²SCAN single point with band energies (11 atoms, 196 k-points, bands at 30 k-points): 26 s on 4 vCPUs (AMD EPYC).", "r²SCAN single point with band energies, 8 runs (11 atoms, 196 k-points): from 11 s (bands at 64 k-points) to 31 s (bands at 864 k-points) on 16 vCPUs (AMD EPYC), summing to 3.1 min.", "BoltzTraP2, band interpolation and Boltzmann transport, 5 runs (11 atoms, 6 bands): from 3 s (30 irreducible k-points) to 11 s (864 irreducible k-points) on 4 vCPUs (AMD EPYC), summing to 25 s.", "Together these used 54 vCPU-minutes."]}}